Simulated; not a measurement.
{"formula": "MnS", "space_group": "Fm-3m", "property": "band gap and magnetic moments under pressure", "method": {"name": "r²SCAN, from cells of slightly less and more volume with the shape and atoms relaxed, at 0 K", "program": "dft", "known_error": "In our tests of r²SCAN on nine mostly stiff crystals without moments, the gap's dE/d ln V was on average 1.0 eV from the measured one and its dE/dP 7 meV per GPa, though a soft crystal's error per GPa can be many times that, and those tests say nothing of a magnet's slopes."}, "notes": ["The remaining notes are on the crystal's structure and ground state.", "A real form can lie above another if it is made at high pressure or temperature. DFT can also misrank two forms, as r²SCAN puts rutile above anatase, and hcp Co above bcc.", "The competing phase MnS in space group F-43m has its ions in tetrahedra, and isn't the usual form, which is rock salt.", "r²SCAN can choose the wrong magnetic order, or give one to a crystal that really has none."], "caution": "The crystal's structure or ground state is in some doubt; see the notes after the results.", "values": {"gap_slope_with_pressure_meV_per_GPa": -42.8, "gap_slope_with_log_volume_eV": 3.59, "least_direct_gap_slope_with_log_volume_eV": 3.52, "log_moment_slope_with_log_volume": 0.22, "hydrostatic_bulk_modulus_GPa": 83.8}, "measured": ["The measured bulk modulus is 74 GPa, with its pressure derivative fixed at 4, by x-ray diffraction under pressure (Sweeney and Heinz, Physics and Chemistry of Minerals, 1993).", "A bulk modulus that is fitted to volumes under pressure depends on how fast the fit lets it rise with pressure, and can be off by several per cent. At room temperature it also tends to lie below its value at 0 K.", "Measured: bulk modulus 81 GPa (alabandite, isothermal, static compression).", "Measured: bulk modulus 72 GPa."], "structure": {"cell": {"a": 5.168}, "sites": [["Mn", "4a", 0, 0, 0], ["S", "4b", 0.5, 0.5, 0.5]], "relaxed_in": "r²SCAN", "starting_structure": "a measured one from the Crystallography Open Database"}, "ground_state": {"method": "r²SCAN", "program": "dft", "energy_above_hull_meV_per_atom": 45, "band_gap_eV": 1.7, "magnetic_order": "antiferromagnetic"}, "notes_on_the_results": {"notes": ["With 2% less and more volume (steps of 0.02 in ln V), and the shape and atoms relaxed, in the same magnetic order, the pressure changes by +1.74 and −1.61 GPa, which is a bulk modulus of 83.8 GPa.", "The r²SCAN gap changes by −73 meV when squeezed and by +71 meV when stretched, so dE/d ln V is 3.59 eV and dE/dP is −42.8 meV per GPa.", "The least direct gap changes by −71 meV when squeezed and by +69 meV when stretched, so its dE/d ln V is 3.52 eV and its dE/dP is −42.0 meV per GPa.", "The integral of the spin density's size, which is 2.30 μB per atom, changes by −0.46% when squeezed and by +0.43% when stretched, so d ln m/d ln V is 0.22.", "The remaining notes are on the crystal's structure and ground state.", "The crystal lies 45 meV per atom above another structure of this formula, a measured one (COD 9008854) in space group F-43m.", "In its magnetic order, a distortion strains the crystal by up to 0.4%, which is averaged out in the structure that is given.", "Without a U, the gap in r²SCAN of a compound with moments on an open d shell can be several times too narrow."]}, "run_times": {"this_property": ["r²SCAN relaxation in a fixed cell, 5 runs (4 atoms, 500 k-points, spin-polarised, 1 step): 6 to 8 s each on 4 vCPUs (AMD EPYC), summing to 38 s.", "r²SCAN single point with band energies, 3 runs (4 atoms, 500 k-points, bands at 36 k-points, spin-polarised): 5 to 8 s each on 4 vCPUs (AMD EPYC), summing to 21 s.", "Together these used 3.9 vCPU-minutes."]}}